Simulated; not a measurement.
{"what": "the Si 2p and O 1s XPS lines at a defect", "defect": "interstitial H", "place": "0.4 Å into the Si from interface 2, Si(001) under SiO₂", "stack": "SiO₂ on Si(001) (model 2)", "series": ["XPS lines: interstitial H in a stack of SiO₂ on Si(001) (model 2), by its depth at interface 2, Si(001) under SiO₂"], "model": "The clean cell has 257 atoms and is 12.2 × 12.2 Å in the plane. It repeats 18 Å of Si and 12 Å of amorphous SiO₂, with no vacuum. In the plane the Si has r²SCAN's lattice constant (a = 5.444 Å). The film is one small, fully bonded network of about 2.2 g/cm³, which stands in for the glass. The channel's atoms with one, two and three bonds to O number 5, 4 and 3 at interface 1, and 3, 4 and 5 at interface 2. The cell is one of 48 networks that were annealed by switching bonds under a model of springs, with six H atoms on chosen sorts of site. The learned potential PET-MAD relaxed the lowest, and r²SCAN chose among eight for a low energy, a clean gap, a small field in the channel and a usual density. The cell was aged until 47 anneals and pushes with PET-MAD proposed nothing that r²SCAN put 0.01 eV lower. r²SCAN then relaxed its atoms and its period. A real interface has many local structures, and this is only one.", "method": "XPS binding energies by ΔSCF in VASP 6.6.1, with plane waves to 420 eV and PAW potentials, in the screened hybrid HSE06, the meta-GGA r²SCAN and the GGA PBEsol, each self-consistent. A binding energy is the total energy with one core electron taken from one atom, less the ground state's, with the atoms held. The valence electrons relax about the hole. The hole is spherical and has no spin, and the other core electrons are frozen, so there are no multiplets, spin–orbit splittings, satellites or widths. The structures were relaxed beforehand in our DFT code's HSE06. The runs have the one k-point (¼, ¼, ¼). The electron leaves the cell, and the hole's periodic images are removed by this study's own solution of Komsa and Pasquarello's model, with the layers' calculated optical permittivities. That leaves a lone hole at its nearest interface, with the thick layer on each side going on for ever, and with any layer of under 8.5 Å between them as it is. No layer has free carriers. The defect has the lowest form that a search found near its site, from starts that were built by rule or proposed by learned potentials. It's named as it was built, and its bonds show what it became. Only a few of the added and near atoms have a hole. Most near ones were picked for a bond to an added atom or for the largest change of their potential in our DFT code, so they aren't typical. Each charge has the spin that a search for lower electronic states found in our DFT code, and keeps it with the hole. Of the charges that stayed at the defect, those given are up to three that HSE06 has lowest as the Fermi level crosses the gap of Si, with the one at its top, and the neutral one of a bare O vacancy. None under −4 was tried, and those over +4 only for some impurities and added protons. The defect's own images are removed by that model too, with static permittivities, and its cell is lined up with the clean stack at the far atoms. The PAW files are H, O and Si_GW. VASP's warning from BRMIX comes once, as a charged cell's run starts from neutral atoms' densities, and is harmless there. Where mixing didn't settle, a run went on by direct minimisation, and any error from FEXCP is that first try's.", "known_errors": "Against measurements, this study's HSE06 values (r²SCAN's at metals) were off on average by 0.32 eV (28.4%) in 55 shifts of atoms at interfaces or defects (with the right sign in 50 of the 51 of 0.3 eV or more), 0.33 eV (12.1%) in 16 shifts between layers (with the right sign in 16 of the 16 of 0.3 eV or more) and 0.42 eV (42% of a typical shift of 1 eV) in 38 lines counted from another element's or from a metal's Fermi level. Our marks are 25% with nine right signs in ten for each of the first two groups, and 0.5 eV for the third. By those, the first misses. Without GeO₂'s values, whose miss led us to change Ge's PAW file, the first group was 0.29 eV (26.6%) off, and the first misses. 49 more measured values have no calculated one. A measured peak's assignment to a bonding is itself often inferred, and some were measured on another shell, as Ga's and Ge's 3d. Of the shifts in the first two groups, Si's 36 were 0.20 eV (10.8%) off; O's 12 were 0.50 eV (32.1%) off. As a test of the frozen core, HSE06's shifts between gas molecules were set against all-electron ΔSCF in PySCF: Si 2p was, on average over 5 shifts, 0.26 eV (12%) too large; O 1s was, on average over 15 shifts, 0.02 eV (1%) off. In r²SCAN, a cell of twice the area moved six shifts in three clean stacks by up to 0.04 eV (4% of a shift of 1 eV), and a 4 × 4 mesh of k-points by up to 0.01. A shift between two layers includes this model's interface dipole. Its error can only be judged from the band offsets, which have the functional's own error too. In our DFT code's HSE06 its barrier for holes from Si into amorphous SiO₂, as a mean over its interfaces, is 0.73 eV (16%) under the median of 4 laboratories' measurements. Over this study's defects the size checks average 0.02, 0.03 and 0.07 eV at charges 0, ±1 and ±2 (about 9, 3 and 6% of the initial-state changes), though far-reaching forms have none. At ±3 and ±4, where few have one, the correction for the defect's images averages 0.4 eV (25%). No higher charge has one, so those are the least sure. ", "notes": ["No value is given where the hole pulls an empty level under the filled ones, and draws electrons into it, which sudden photoemission need not do. That is so in r²SCAN and PBEsol for Si145 in charge +1."], "conventions": "A shift is positive where the binding energy is higher, and counts from a layer's mean line in the clean stack: Si 2p from that of the Si and O 1s from that of the amorphous SiO₂. A mean line is that of the layer's regular inner atoms, with their mean initial state and the mean screening of up to three of them. A shift's initial-state part is that of the core's Kohn–Sham level in the ground state, and its final-state part is the rest, which comes from how the hole is screened. Each binding energy is calculated as a difference from the same line in a gas, and put on an absolute scale by the measured Si 2p at 107.3 eV in SiH₄ (as given in Ozaki, arXiv:1607.05544, 2016) and O 1s at 539.9 eV in H₂O (as given in Huang, J. Chem. Theory Comput., 20, 7990, 2024). A shift uses no measured value. The valence edge of Si is its bulk's, at the layer's middle in the clean stack, in each functional's own bands, and a crystal's includes spin–orbit coupling. Its distance from this cell's last filled level is our DFT code's, with r²SCAN's for PBEsol. A measurement from the Fermi level is higher by that level's height over the edge. An IAO charge is an atom's charge in our DFT code's intrinsic atomic orbitals, in HSE06, without the hole. Atoms keep their numbers in the clean stack. A depth counts from the plane that divides two layers, which an interface's own atoms can lie on either side of. Both interfaces are Si(001) under SiO₂. Added atoms follow the last. A change is an atom's binding energy with the defect, less its own in the clean stack. Places in Å count from the defect's centre, with z across the layers. A size check is what a cell of twice the area, relaxed again, would add to a line's initial-state part, going by the potential at that atom in our DFT code's HSE06. The values don't include it.", "mean_lines_of_the_clean_stack": [{"line": "Si 2p", "layer": "Si", "inner_atoms": 90, "of_which_a_hole_counts_in_the_mean": 1, "shift_eV": "the zero", "Si 2p binding energy from the valence edge of Si, eV": {"HSE06": 99.14, "r²SCAN": 99.29, "PBEsol": 99.61}, "standard_deviation_of_their_initial_state_shifts_in_PBEsol_eV": 0.09, "slope_of_the_layer's_initial_state_shifts_along_z_in_PBEsol_eV_per_nm": -0.01, "part of the line that is screening by the other layers, in the continuum model, eV": 0.02}, {"line": "Si 2p", "layer": "amorphous SiO₂", "inner_atoms": 15, "of_which_a_hole_counts_in_the_mean": 3, "shift_eV": {"HSE06": 4.08, "r²SCAN": 4.19, "PBEsol": 3.8}, "Si 2p binding energy from the valence edge of Si, eV": {"HSE06": 103.22, "r²SCAN": 103.48, "PBEsol": 103.42}, "standard_deviation_of_their_initial_state_shifts_in_PBEsol_eV": 0.16, "slope_of_the_layer's_initial_state_shifts_along_z_in_PBEsol_eV_per_nm": 0.08, "part of the line that is screening by the other layers, in the continuum model, eV": -0.25}, {"line": "O 1s", "layer": "amorphous SiO₂", "inner_atoms": 32, "of_which_a_hole_counts_in_the_mean": 3, "shift_eV": "the zero", "O 1s binding energy from the valence edge of Si, eV": {"HSE06": 532.24, "r²SCAN": 532.57, "PBEsol": 532.74}, "standard_deviation_of_their_initial_state_shifts_in_PBEsol_eV": 0.11, "slope_of_the_layer's_initial_state_shifts_along_z_in_PBEsol_eV_per_nm": 0.08, "part of the line that is screening by the other layers, in the continuum model, eV": -0.23}], "the_same_atoms_in_the_clean_stack": [{"atom": "Si18", "place": "2.3 Å into the Si from interface 2", "bonds_angstrom": {"O138": 1.636, "Si145": 2.356, "Si29": 2.372, "Si26": 2.401}, "iao_charge": 0.53, "Si 2p shift, eV": {"HSE06": 0.88, "r²SCAN": 0.89, "PBEsol": 0.78}, "parts_of_PBEsol's_shift_eV": {"initial_state": 0.5, "final_state": 0.28}}, {"atom": "Si145", "place": "1.1 Å into the Si from interface 2", "bonds_angstrom": {"O206": 1.659, "Si19": 2.325, "Si18": 2.356, "Si175": 2.399}, "iao_charge": 0.56, "Si 2p shift, eV": {"HSE06": 0.93, "r²SCAN": 0.94, "PBEsol": 0.83}, "parts_of_PBEsol's_shift_eV": {"initial_state": 0.55, "final_state": 0.28}}, {"atom": "O206", "place": "0.5 Å into the amorphous SiO₂ from interface 2", "bonds_angstrom": {"Si152": 1.614, "Si145": 1.659}, "bond_angles_degrees": [137], "iao_charge": -0.89, "O 1s shift, eV": {"HSE06": -0.84, "r²SCAN": -0.84, "PBEsol": -0.85}, "parts_of_PBEsol's_shift_eV": {"initial_state": 0.17, "final_state": -1.02}}], "with_the_defect": [{"charge": "+1", "net_spin_moment_mu_B": 0, "Fermi levels at which our DFT code's HSE06 has it lowest of the charges that stayed at the defect, in eV over the valence edge of Si where that layer comes nearest, in a gap of 1.13 eV": [0.0, 0.86], "place": "1.9 Å into the Si from interface 2", "new_bonds_angstrom": {"Si18–H258": 1.58, "Si145–H258": 1.69}, "broken_bonds_angstrom": {"Si18–Si145": 2.93}, "atoms_with_a_hole": [{"atom": "Si18", "which": "bonded to the added H", "place": "2.4 Å into the Si from interface 2", "bonds_angstrom": {"H258": 1.577, "O138": 1.627, "Si29": 2.342, "Si26": 2.372}, "iao_charge": 0.74, "Si 2p shift, eV": {"HSE06": 2.06, "r²SCAN": 1.97, "PBEsol": 1.68}, "parts_of_PBEsol's_shift_eV": {"initial_state": 1.49, "final_state": 0.19}, "change_eV": {"HSE06": 1.19, "r²SCAN": 1.09, "PBEsol": 0.9}, "parts_of_PBEsol's_change_eV": {"initial_state": 0.99, "final_state": -0.09}, "size_check_eV": 0.01}, {"atom": "Si145", "which": "bonded to the added H", "place": "1.0 Å into the Si from interface 2", "bonds_angstrom": {"O206": 1.62, "H258": 1.693, "Si19": 2.338, "Si175": 2.375}, "iao_charge": 0.82, "Si 2p shift, eV": {"HSE06": 2.42}, "change_eV": {"HSE06": 1.49}, "size_check_eV": 0.01}, {"atom": "O206", "which": "2.7 Å from the defect's centre", "place": "0.6 Å into the amorphous SiO₂ from interface 2", "bonds_angstrom": {"Si145": 1.62, "Si152": 1.636}, "bond_angles_degrees": [137], "iao_charge": -0.87, "O 1s shift, eV": {"HSE06": 0.06, "r²SCAN": 0.01, "PBEsol": -0.09}, "parts_of_PBEsol's_shift_eV": {"initial_state": 1.0, "final_state": -1.09}, "change_eV": {"HSE06": 0.89, "r²SCAN": 0.85, "PBEsol": 0.75}, "parts_of_PBEsol's_change_eV": {"initial_state": 0.83, "final_state": -0.08}, "size_check_eV": 0.0}], "near_atoms_angstrom": {"H258": [0.0, 0.0, 0.0], "Si18": [-0.33, 1.47, 0.47], "Si145": [1.3, -0.5, -0.95], "O138": [-0.17, 2.09, -1.02], "Si19": [1.0, -2.27, 0.54], "O206": [0.88, -0.68, -2.5], "Si26": [-2.32, 0.99, 1.66], "Si29": [1.36, 2.17, 1.95], "Si28": [-1.04, -2.67, 1.67], "O195": [-1.56, -1.45, -2.56], "Si175": [3.28, 0.79, -0.7], "Si38": [-1.65, -0.84, 3.03], "Si30": [2.69, -1.52, 1.92], "Si152": [-0.17, -1.6, -3.36], "Si39": [2.01, 0.31, 3.23], "Si6": [0.12, 3.55, -1.71], "Si11": [3.09, 2.76, 0.54]}, "PBEsol's initial-state changes of the near atoms' lines, with no hole, eV": {"Si18 2p": 0.99, "Si145 2p": 1.26, "O138 1s": 0.73, "Si19 2p": 0.53, "O206 1s": 0.83, "Si26 2p": 0.41, "Si29 2p": 0.47, "Si28 2p": 0.38, "O195 1s": 0.4, "Si175 2p": 0.57, "Si38 2p": 0.39, "Si30 2p": 0.38, "Si152 2p": 0.5, "Si39 2p": 0.37, "Si6 2p": 0.46, "Si11 2p": 0.42}}, {"charge": "−1", "net_spin_moment_mu_B": 0, "Fermi levels at which our DFT code's HSE06 has it lowest of the charges that stayed at the defect, in eV over the valence edge of Si where that layer comes nearest, in a gap of 1.13 eV": [0.86, 1.13], "place": "at interface 2", "new_bonds_angstrom": {"Si145–H258": 1.49}, "atoms_with_a_hole": [{"atom": "Si18", "which": "2.5 Å from the defect's centre", "place": "2.4 Å into the Si from interface 2", "bonds_angstrom": {"O138": 1.65, "Si29": 2.331, "Si26": 2.39, "Si145": 2.503}, "iao_charge": 0.4, "Si 2p shift, eV": {"HSE06": -0.27, "r²SCAN": -0.21, "PBEsol": -0.18}, "parts_of_PBEsol's_shift_eV": {"initial_state": -0.37, "final_state": 0.19}, "change_eV": {"HSE06": -1.15, "r²SCAN": -1.09, "PBEsol": -0.96}, "parts_of_PBEsol's_change_eV": {"initial_state": -0.87, "final_state": -0.09}, "size_check_eV": 0.0}, {"atom": "Si145", "which": "bonded to the added H", "place": "0.8 Å into the Si from interface 2", "bonds_angstrom": {"H258": 1.495, "O206": 1.741, "Si19": 2.386, "Si175": 2.409, "Si18": 2.503}, "iao_charge": 0.51, "Si 2p shift, eV": {"HSE06": 0.13, "r²SCAN": 0.17, "PBEsol": 0.11}, "parts_of_PBEsol's_shift_eV": {"initial_state": -0.21, "final_state": 0.32}, "change_eV": {"HSE06": -0.8, "r²SCAN": -0.77, "PBEsol": -0.72}, "parts_of_PBEsol's_change_eV": {"initial_state": -0.76, "final_state": 0.04}, "size_check_eV": -0.01}, {"atom": "O206", "which": "2.3 Å from the defect's centre", "place": "0.6 Å into the amorphous SiO₂ from interface 2", "bonds_angstrom": {"Si152": 1.601, "Si145": 1.741}, "bond_angles_degrees": [120], "iao_charge": -0.94, "O 1s shift, eV": {"HSE06": -2.18, "r²SCAN": -2.16, "PBEsol": -2.05}, "parts_of_PBEsol's_shift_eV": {"initial_state": -0.85, "final_state": -1.2}, "change_eV": {"HSE06": -1.35, "r²SCAN": -1.32, "PBEsol": -1.2}, "parts_of_PBEsol's_change_eV": {"initial_state": -1.02, "final_state": -0.18}, "size_check_eV": -0.02}], "near_atoms_angstrom": {"H258": [0.0, 0.0, 0.0], "Si145": [0.88, -0.9, 0.8], "O138": [-0.53, 1.79, 1.31], "O206": [1.12, -1.92, -0.59], "Si18": [-0.28, 0.6, 2.43], "O195": [-1.52, -2.14, -0.6], "Si152": [-0.15, -2.45, -1.42], "O227": [-0.02, 2.57, -1.24], "O223": [-1.86, 0.88, -2.12], "Si6": [-0.04, 2.98, 0.36], "Si175": [3.0, 0.16, 1.23], "Si156": [-0.86, 2.09, -2.54], "O186": [-0.31, -1.82, -2.89], "Si19": [0.77, -2.67, 2.4], "Si129": [-3.38, 0.56, -1.7], "O229": [-3.68, 1.21, -0.26], "Si135": [-3.13, -2.26, -0.79]}, "PBEsol's initial-state changes of the near atoms' lines, with no hole, eV": {"Si145 2p": -0.76, "O138 1s": -0.56, "O206 1s": -1.02, "Si18 2p": -0.87, "O195 1s": -0.3, "Si152 2p": -0.59, "O227 1s": -0.27, "O223 1s": -0.31, "Si6 2p": -0.39, "Si175 2p": -0.39, "Si156 2p": -0.24, "O186 1s": -0.39, "Si19 2p": -0.37, "Si129 2p": -0.29, "O229 1s": -0.23, "Si135 2p": -0.26}}], "agreement_of_the_functionals_on_the_changes": {"margin": 0.1, "all methods": {"on_each_atom's_sign": {"agree": 5, "disagree": 0}, "on_each_pair's_order": {"agree": 10, "disagree": 0}}, "r²SCAN against HSE06": {"on_each_atom's_sign": {"agree": 5, "disagree": 0}, "on_each_pair's_order": {"agree": 10, "disagree": 0}, "mean_difference": -0.004, "mean_absolute_difference_as_percent_of_the_mean_size": 4.8, "mean_absolute_difference_in_changes_between_atoms_as_percent_of_their_mean_size": 5.5}, "PBEsol against HSE06": {"on_each_atom's_sign": {"agree": 5, "disagree": 0}, "on_each_pair's_order": {"agree": 10, "disagree": 0}, "mean_difference": -0.002, "mean_absolute_difference_as_percent_of_the_mean_size": 15.8, "mean_absolute_difference_in_changes_between_atoms_as_percent_of_their_mean_size": 17.6}}, "median minutes for one hole on 32 CPUs, with each functional starting from the last one's orbitals": {"PBEsol": 4.9, "r²SCAN": 5.7, "HSE06": 22.5}, "run_times": ["single points of the ground state in VASP, in PBEsol, then r²SCAN, then HSE06, 3 runs (257 to 258 atoms): 1,973 to 3,260 s each on 32 vCPUs (AMD EPYC).", "single points with a core hole in VASP, in PBEsol, then r²SCAN, then HSE06, 16 runs (257 to 258 atoms): 1,223 to 2,935 s each on 32 vCPUs (AMD EPYC, Intel Xeon).", "single points with a core hole and no empty bands in VASP, from PBEsol's ground state, in PBEsol, then r²SCAN (258 atoms): 1,958 s on 32 vCPUs (Intel Xeon)."]}